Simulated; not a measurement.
{"formula": "Hf6NiRh5", "space_group": "Immm", "property": "plasma frequency and Fermi velocity", "method": {"name": "r²SCAN", "program": "The DFT code and BoltzTraP2 26.3.1", "known_error": "In our tests on 28 metals, its plasma frequencies missed the measured ones by 13% in the median and were mostly too high, most of all in the magnets Fe and FeSn, at 1.7 and 2.6 times the measured."}, "notes": ["BoltzTraP2 interpolated the bands from 3306 irreducible k-points. The sums over the Fermi surface are at 300 K, without spin–orbit coupling. The plasma frequency is Drude's, unscreened. All electrons are taken to have one mean free path λ, which isn't calculated. Correlations that make electrons heavier are left out."], "structure": {"cell": {"a": 4.537, "b": 6.548, "c": 13.742}, "sites": [["Hf", "4g", 0, 0.2418, 0], ["Hf", "8l", 0, 0.2553, 0.336], ["Ni", "2b", 0, 0.5, 0.5], ["Rh", "2c", 0.5, 0.5, 0], ["Rh", "4i", 0, 0, 0.1783], ["Rh", "4j", 0.5, 0, 0.3393]], "relaxed_in": "r²SCAN", "starting_structure": "a calculated one from the Alexandria database"}, "values": {"plasma_frequency_eV": 4.57, "rms_fermi_velocity_1e5_m_per_s": 4.61, "resistivity_times_mean_free_path_1e-16_ohm_m2": 11.4, "lowest_plasma_frequency_eV": 3.76, "highest_plasma_frequency_eV": 5.84, "resistivity_times_mean_free_path_along_best_axis_1e-16_ohm_m2": 7.06, "resistivity_times_mean_free_path_along_worst_axis_1e-16_ohm_m2": 16.8}, "ground_state": {"method": "r²SCAN", "program": "dft", "energy_above_hull_meV_per_atom": 73, "magnetic_order": "none"}, "notes_on_the_results": {"notes": ["The plasma frequency is 5.84 eV along b, 3.80 along a and 3.76 along c, with a root mean square of 4.57. On their own k-mesh, these sums have 0.64 states per eV and atom at the Fermi level.", "The resistivity times λ is 7.06 × 10⁻¹⁶ Ω m² along b, 16.1 along a and 16.8 along c, with a harmonic mean of 11.4."]}, "run_times": {"this_property": ["r²SCAN single point with band energies, 13 runs (12 atoms, 240 k-points): from 14 s (bands at 66 k-points) to 70 s (bands at 827 k-points) on 16 vCPUs (Intel Xeon), summing to 9.4 min.", "BoltzTraP2, band interpolation and Boltzmann transport, 4 runs (12 atoms, 9 bands): from 4 s (66 irreducible k-points) to 10 s (1,178 irreducible k-points) on 4 vCPUs (AMD EPYC), summing to 25 s.", "BoltzTraP2, band interpolation and Boltzmann transport (12 atoms, 9 bands, 3,306 irreducible k-points): 35 s on 32 vCPUs (Intel Xeon).", "Together these used 2.8 vCPU-hours."]}}